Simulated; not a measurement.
{"property": "hyperfine couplings of a paramagnetic defect, as ESR and ENDOR would see them", "host": "α-quartz SiO₂", "formula": "SiO2", "defect": "Hg on a site of Si", "symbol": "Hg_Si", "charge": -1, "spin_S": "1/2", "method": "Every coupling is calculated by DFT, and not measured, in the plane-wave PAW program VASP 6.6.1 (a patched build), with the tensors as in Szász, Hornos, Marsman and Gali (Phys. Rev. B 88, 075202). Each is under its method's name: the screened hybrid HSE06; DD-PBE0, an unscreened hybrid with a share of 1/ε∞ = 0.417 of exact exchange (with ε∞ from r²SCAN in our DFT code); the meta-GGA r²SCAN; or the GGA PBEsol. With less exact exchange a trapped carrier tends to spread further. The cell has 144 sites, on r²SCAN's lattice from our DFT code, with the Γ point alone, a cutoff of 400 eV and the PAW files Hg, O and Si_GW. The starting structure and the spin came from an earlier search over sites, shapes and spins, in r²SCAN and HSE06 in our DFT code. HSE06 relaxed it at that spin, aiming at forces under 0.05 eV/Å. Each method was then made self-consistent at that one structure and spin, from HSE06's orbitals. The contact term includes VASP's perturbative term for the core's polarisation at O, which VASP finds with a GGA's potential in every method. It leaves out the frozen core's polarisation at Hg and Si. The calculation is scalar-relativistic, with no spin–orbit coupling, and so has no g shift and no orbital term. It has no vibrations either. Nuclear spins, moments and abundances are from EasySpin's table, after Stone (IAEA INDC(NDS)-0658 and 0650).", "lab_check": "For nuclei other than transition-metal guests' own, the method passed its check against 73 measured couplings of 45 centres: HSE06's median error in a coupling's size was 7%, with 65 within 30%. DD-PBE0's was 7%, r²SCAN's 10% and PBEsol's 19%. HSE06's median error in 16 measured quadrupole couplings' sizes was 8%, and 58 of 71 centres had the point group of their source's model. Signs weren't checked, and many of the measured values were read from abstracts or from others' tables. Another 8 measured centres have no finished calculation.", "known_error": "In tests in HSE06 on a few centres, the largest coupling of the atom with the most spin changed by up to 7% in a cell twice as large (5 centres, in SiC, AlN, Si₃N₄ and HfO₂), by up to 3% with a higher cutoff and finer grids (9 centres), and by under 1% when relaxed further (10). In the first two of those tests, weaker couplings changed by up to 11% and 6%. All of those were at the Γ point. For five more centres in smaller cells of InGaZnO₄, In₂O₃ and ZnO, three of them at a mean-value point, the higher cutoff and finer grids changed none by over 4%. In narrower gaps the spin reaches further, and the errors are larger: for Se⁺ in Si, in PBEsol, 512 sites on a mesh changed the nearest Si's coupling by about 20%, and a weaker one by over a factor of two. Each PAW file was tested on a few small radicals or free ions, against all-electron X2C in PySCF in the same functional, with the coupling's operator by our own code. Each isotope below has VASP's error in a for the worst test with s-like spin, and for the worst with pure p or d spin, whose a comes from polarisation alone, where there was such a test. Those errors are percentages of the all-electron HSE06 value, and a positive one lies on the side away from zero. With p or d spin, much of r²SCAN's and PBEsol's difference from HSE06 in a is this error in the core's treatment, so b and the atoms' spins compare the functionals more fairly. The field gradients weren't tested in that way. Quadrupole couplings of B, Zn, Ga, Ge and In may be somewhat off. Searching 47 defects again, with three times the random moves, found a state that was over 0.1 eV lower at 5 of their 154 stable charges (3%), all in oxides.", "definitions": "Couplings are for H = S·A·I, with the state's whole spin S, and include the sign of the isotope's magnetic moment. The isotropic part a is the contact term. The axial part b is half of the dipolar principal value of largest size, so an axial tensor has a + 2b along its axis and a − b across it. At g = 2, 28.0 MHz splits a line by 1 mT. Vzz is the electric field gradient's principal value of largest size, and η is |Vxx − Vyy|/|Vzz|. In the methods other than HSE06, b and Vzz are from the principal values whose axes lie nearest to HSE06's. An atom's spin is the net spin, in electrons, of all the space that is nearer to it than to any other atom, so a vacancy's is shared among its neighbours. The parts by angular momentum are those within its PAW sphere, which misses much of a diffuse orbital and can take in some of a neighbour's. Places are in Å from the defect's middle. They and the axes are in the Cartesian frame of the primitive cell below. A small v is a vacancy.", "notes": ["The a of Hg is rough here, as it leaves out the core's polarisation. VASP's term for that is 583% of it in HSE06, 89% of it in DD-PBE0, 51% of it in r²SCAN and 31% of it in PBEsol, and would reverse its sign in HSE06."], "structure_in_HSE06": {"in_words": "One Hg lies 0.57 Å from a 4-fold site of Si, with 4 O at 1.98 to 2.20 Å.", "atoms_as_element_x_y_z_spin": ["Hg 0.00 0.00 0.00 0.23", "O -1.48 -1.26 0.41 0.13", "O 1.83 0.65 -0.41 0.13", "O -0.32 1.52 1.55 0.23", "O -1.16 1.03 -1.56 0.23"]}, "spin_on_all_atoms_by_element": {"HSE06": {"Hg": 0.23, "O": 0.76, "Si": 0.01}, "DD-PBE0": {"Hg": 0.24, "O": 0.76, "Si": 0.0}, "r²SCAN": {"Hg": 0.23, "O": 0.77, "Si": 0.01}, "PBEsol": {"Hg": 0.22, "O": 0.76, "Si": 0.01}}, "isotopes": {"¹⁹⁹Hg": {"I": "1/2", "γ/2π_MHz/T": 7.712, "natural_abundance_percent": 16.87, "tests_on_radicals": {"with s-like spin": {"all_electron_a_in_HSE06_MHz": 6331, "VASP's_error_percent": {"HSE06": 7, "r²SCAN": 8, "PBEsol": 13}}, "VASP's_error_in_b_in_HSE06_percent": 9}}, "¹⁷O": {"I": "5/2", "γ/2π_MHz/T": -5.774, "Q_barn": -0.0256, "natural_abundance_percent": 0.038, "tests_on_radicals": {"with s-like spin": {"all_electron_a_in_HSE06_MHz": -275, "VASP's_error_percent": {"HSE06": 3, "r²SCAN": 15, "PBEsol": 6}}, "with pure p spin": {"all_electron_a_in_HSE06_MHz": -58.8, "VASP's_error_percent": {"HSE06": 5, "r²SCAN": 69, "PBEsol": 19}}, "VASP's_error_in_b_in_HSE06_percent": 2}}, "²⁹Si": {"I": "1/2", "γ/2π_MHz/T": -8.465, "natural_abundance_percent": 4.6832, "tests_on_radicals": {"with s-like spin": {"all_electron_a_in_HSE06_MHz": -416, "VASP's_error_percent": {"HSE06": 1, "r²SCAN": -5, "PBEsol": 2}}, "with pure p spin": {"all_electron_a_in_HSE06_MHz": -145, "VASP's_error_percent": {"HSE06": 3, "r²SCAN": -15, "PBEsol": 8}}, "VASP's_error_in_b_in_HSE06_percent": -1}}}, "about_the_shells": "No symmetry was imposed on the runs. The approximate point group has those of the crystal's operations that keep the nearby atoms within 0.07 Å (0.2 Å in a flexible network, if its bonds match), and the main spins and their couplings within 15%, in HSE06 or on a mesh if one was run. Spins and tensors are averaged over it, since the supercell and its k-point often have less symmetry than the defect. Where they split like nuclei by more than that, the group found is too low. A shell is the nuclei of one element that lie about as far from the defect's middle and whose principal values match within about 5% of the largest, by symmetry or by chance. Its values are their mean, and its place, neighbours and axis are those of one of them. Only the defect's own atoms, those with the most spin and the most strongly coupled are given, and none that lies nearly as close to the defect's image in the next cell. The values are for one frozen structure, whose spin can be gathered on fewer atoms than ESR finds. A real centre that hops or tunnels between like distortions shows their average, and one on another of the host's sites may differ.", "approximate_point_group": "C2", "shells": [{"nucleus": "¹⁹⁹Hg", "count": 1, "role": "the defect's own and the one with the most spin in HSE06", "place_Å": "0.00 0.00 0.00", "neighbours": "4 O at 1.98 to 2.20 Å", "spin_on_each_atom": {"HSE06": 0.233, "DD-PBE0": 0.244, "r²SCAN": 0.225, "PBEsol": 0.223}, "spin_in_its_sphere_in_HSE06": {"p": 0.005, "d": 0.205}, "axial_b_MHz": {"HSE06": 105, "DD-PBE0": 118, "r²SCAN": 94.6, "PBEsol": 89.0}, "axis_of_b_in_HSE06": "0.82 0.47 -0.34"}, {"nucleus": "¹⁷O", "count": 2, "place_Å": "-1.16 1.03 -1.56", "from_the_nearest_atom_with_the_most_spin_Å": 2.2, "neighbours": "1 Si at 1.58 Å and 1 Hg at 2.20 Å", "spin_on_each_atom": {"HSE06": 0.228, "DD-PBE0": 0.231, "r²SCAN": 0.225, "PBEsol": 0.216}, "spin_in_its_sphere_in_HSE06": {"s": 0.005, "p": 0.198}, "isotropic_a_MHz": {"HSE06": -27.5, "DD-PBE0": -35.6, "r²SCAN": -36.7, "PBEsol": -18.9}, "core's_part_of_a_in_HSE06_MHz": 31.7, "axial_b_MHz": {"HSE06": -37.7, "DD-PBE0": -39.2, "r²SCAN": -36.3, "PBEsol": -33.4}, "axis_of_b_in_HSE06": "-0.29 0.80 -0.53", "quadrupole_coupling_eQVzz/h_MHz": {"HSE06": -5.31, "DD-PBE0": -5.53, "r²SCAN": -4.92, "PBEsol": -4.87}, "η_in_HSE06": 0.94}, {"nucleus": "¹⁷O", "count": 2, "place_Å": "-1.48 -1.26 0.41", "from_the_nearest_atom_with_the_most_spin_Å": 1.98, "neighbours": "1 Si at 1.59 Å and 1 Hg at 1.98 Å", "spin_on_each_atom": {"HSE06": 0.125, "DD-PBE0": 0.127, "r²SCAN": 0.123, "PBEsol": 0.122}, "spin_in_its_sphere_in_HSE06": {"s": 0.003, "p": 0.109}, "isotropic_a_MHz": {"HSE06": -13.5, "DD-PBE0": -19.5, "r²SCAN": -17.9, "PBEsol": -7.86}, "core's_part_of_a_in_HSE06_MHz": 18.0, "axial_b_MHz": {"HSE06": -22.3, "DD-PBE0": -23.3, "r²SCAN": -21.4, "PBEsol": -20.0}, "axis_of_b_in_HSE06": "0.32 0.95 0.04", "quadrupole_coupling_eQVzz/h_MHz": {"HSE06": -6.46, "DD-PBE0": -6.55, "r²SCAN": -6.23, "PBEsol": -6.22}, "η_in_HSE06": 0.58}, {"nucleus": "¹⁷O", "count": 2, "place_Å": "-0.24 3.90 2.54", "from_the_nearest_atom_with_the_most_spin_Å": 4.66, "neighbours": "2 Si at 1.60 to 1.63 Å", "spin_on_each_atom": {"HSE06": 0.011, "DD-PBE0": 0.009, "r²SCAN": 0.013, "PBEsol": 0.015}, "spin_in_its_sphere_in_HSE06": {"s": 0.001, "p": 0.009}, "isotropic_a_MHz": {"HSE06": -7.13, "DD-PBE0": -6.53, "r²SCAN": -8.76, "PBEsol": -8.23}, "core's_part_of_a_in_HSE06_MHz": 1.39, "axial_b_MHz": {"HSE06": -1.93, "DD-PBE0": -1.7, "r²SCAN": -2.28, "PBEsol": -2.36}, "axis_of_b_in_HSE06": "0.41 0.90 0.14", "quadrupole_coupling_eQVzz/h_MHz": {"HSE06": -5.29, "DD-PBE0": -5.39, "r²SCAN": -5.01, "PBEsol": -4.99}, "η_in_HSE06": 0.21}, {"nucleus": "²⁹Si", "count": 2, "place_Å": "-2.68 0.77 -1.90", "from_the_nearest_atom_with_the_most_spin_Å": 3.38, "neighbours": "4 O at 1.58 to 1.64 Å", "spin_on_each_atom": {"HSE06": 0.002, "DD-PBE0": 0.001, "r²SCAN": 0.002, "PBEsol": 0.004}, "spin_in_its_sphere_in_HSE06": {"s": -0.001, "d": 0.003}, "isotropic_a_MHz": {"HSE06": 7.29, "DD-PBE0": 8.82, "r²SCAN": 7.6, "PBEsol": 5.49}, "axial_b_MHz": {"HSE06": -1.3, "DD-PBE0": -1.34, "r²SCAN": -1.24, "PBEsol": -1.23}, "axis_of_b_in_HSE06": "0.82 0.57 -0.09"}, {"nucleus": "²⁹Si", "count": 2, "place_Å": "-2.02 -1.67 1.84", "from_the_nearest_atom_with_the_most_spin_Å": 3.21, "neighbours": "4 O at 1.59 to 1.63 Å", "spin_on_each_atom": {"HSE06": 0.001, "DD-PBE0": 0.0, "r²SCAN": 0.001, "PBEsol": 0.002}, "spin_in_its_sphere_in_HSE06": {"s": -0.001, "p": -0.001, "d": 0.002}, "isotropic_a_MHz": {"HSE06": 7.0, "DD-PBE0": 7.8, "r²SCAN": 7.29, "PBEsol": 5.9}, "axial_b_MHz": {"HSE06": -0.72, "DD-PBE0": -0.75, "r²SCAN": -0.65, "PBEsol": -0.66}, "axis_of_b_in_HSE06": "-0.34 0.06 0.94"}, {"nucleus": "¹⁷O", "count": 2, "place_Å": "-2.95 -2.95 1.43", "from_the_nearest_atom_with_the_most_spin_Å": 4.41, "neighbours": "2 Si at 1.62 to 1.63 Å", "spin_on_each_atom": {"HSE06": 0.013, "DD-PBE0": 0.011, "r²SCAN": 0.015, "PBEsol": 0.016}, "spin_in_its_sphere_in_HSE06": {"p": 0.012}, "isotropic_a_MHz": {"HSE06": -0.59, "DD-PBE0": -0.97, "r²SCAN": -1.42, "PBEsol": -0.25}, "core's_part_of_a_in_HSE06_MHz": 2.02, "axial_b_MHz": {"HSE06": -2.5, "DD-PBE0": -2.26, "r²SCAN": -2.82, "PBEsol": -2.89}, "axis_of_b_in_HSE06": "0.59 0.57 -0.57", "quadrupole_coupling_eQVzz/h_MHz": {"HSE06": -4.94, "DD-PBE0": -5.05, "r²SCAN": -4.71, "PBEsol": -4.64}, "η_in_HSE06": 0.39}, {"nucleus": "²⁹Si", "count": 2, "place_Å": "-4.19 2.79 -3.67", "from_the_nearest_atom_with_the_most_spin_Å": 6.23, "neighbours": "4 O at 1.60 to 1.62 Å", "spin_on_each_atom": {"HSE06": 0.001, "DD-PBE0": 0.001, "r²SCAN": 0.001, "PBEsol": 0.001}, "isotropic_a_MHz": {"HSE06": -1.64, "DD-PBE0": -1.2, "r²SCAN": -2.07, "PBEsol": -2.5}, "axial_b_MHz": {"HSE06": -0.28, "DD-PBE0": -0.26, "r²SCAN": -0.32, "PBEsol": -0.34}, "axis_of_b_in_HSE06": "0.42 -0.51 0.75"}], "host_crystal": {"space_group": "P3_221", "primitive_cell_Å": ["4.9192 0.0000 0.0000", "-2.4596 4.2602 0.0000", "0.0000 0.0000 5.4160"], "supercell_matrix": [[-2, 1, 0], [-2, -3, 0], [2, 1, 2]], "nearest_image_Å": 13}, "run_times": ["a rough start in PBEsol or PBEsol+U, an HSE06 relaxation, and the couplings in HSE06 and then in the three other methods, in VASP (144 atoms): 8,572 s on 16 vCPUs (AMD EPYC)."]}